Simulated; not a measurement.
{"formula": "Ba3P2", "space_group": "P-3m1", "property": "spin–orbit splittings at the band edges", "method": {"name": "r²SCAN with spin–orbit coupling", "program": "dft", "known_error": "In our tests on 11 semiconductors with no atom heavier than tellurium, r²SCAN's split-off energies were typically 5% under the measured ones (in Carrier and Wei, arXiv:cond-mat/0403409), while its gaps are usually too narrow, and its spin splittings have had only one test against measurement (Sakano et al., arXiv:1205.3005)."}, "notes": ["The bands, and so the gap, were made self-consistent with spin–orbit coupling, with no atom moved.", "The crystal has an inversion, which with time reversal keeps every level twofold, so no band's spins are split."], "caution": "The crystal's structure or ground state is in some doubt; see the notes after the results.", "structure": {"cell": {"a": 5.444, "c": 6.86}, "sites": [["Ba", "1a", 0, 0, 0], ["Ba", "2d", "1/3", "2/3", 0.3026], ["P", "2d", "1/3", "2/3", 0.7843]], "relaxed_in": "r²SCAN+rVV10", "starting_structure": "a calculated one from the Alexandria database"}, "values": {"r²SCAN_gap_without_the_coupling_eV": 0.53, "r²SCAN_gap_with_the_coupling_eV": 0.53, "valence_top_at": "Γ", "conduction_bottom_at": "K", "valence_spin_splitting_meV": 0, "valence_spin_splitting_coefficient_α_eV_Å": 0, "conduction_spin_splitting_meV": 0, "conduction_spin_splitting_coefficient_α_eV_Å": 0}, "ground_state": {"method": "r²SCAN+rVV10", "program": "dft", "energy_above_hull_meV_per_atom": 26, "magnetic_order": "none"}, "notes_on_the_results": {"notes": ["Without the coupling, neither edge is a threefold level that lies clear of the other bands, so no split-off energy is given.", "The remaining notes are on the crystal's structure and ground state.", "The crystal lies 26 meV per atom above another structure of this formula, one from the Materials Project in space group I-42d.", "In r²SCAN+rVV10, a gap as narrow as this crystal's is often half the real one, or less."]}, "run_times": {"this_property": ["r²SCAN single point, 2 runs (5 atoms): 6 s (72 k-points) and 9 s (288 k-points) on 4 vCPUs (AMD EPYC).", "r²SCAN single point with band energies, 3 runs (5 atoms, 144 k-points): from 8 s (bands at 17 k-points) to 14 s (bands at 105 k-points) on 4 vCPUs (AMD EPYC), summing to 30 s.", "r²SCAN+SOC single point with band energies (5 atoms, 100 k-points, with a search for the band edges over many further k-points): 6 s on 16 vCPUs (AMD EPYC).", "Together these used 4.6 vCPU-minutes."]}}